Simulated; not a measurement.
{"formula": "C18H14N4OS", "space_group": "P2_1", "property": "relaxed structure and formation energy", "method": {"name": "r²SCAN+rVV10", "program": "dft", "known_error": "On molecular and organic crystals with hydrogen in our tests, none with a Hubbard U, it put 14 formation energies 0.1 eV per atom below their measured enthalpies, and made volumes 5% too small, on average. Its competing phases and elements may have used any of our builds. Put on one zero, their energies agreed within 0.13 meV per atom in nine of ten, but about one magnetic run in fifty ended in another state."}, "notes": ["The hull is built from a list of measured and predicted phases of these elements, in the same method. Most of those were relaxed by a learned potential and then loosely by DFT, which in a few left the potential's cell as it was.", "The formation energy leaves out zero-point energy, which matters with so much hydrogen.", "The cohesive energy is relative to free atoms, and not to free molecules.", "An organic compound can lie far above the hull and still keep, since its bonds change only over high barriers.", "The groups are judged by their atoms' distances, and leave out bonds to metals.", "A label such as C1 counts that element's sites, in the structure's order.", "The formation energy is relative to graphite, H₂ molecules, O₂ molecules, N₂ molecules and orthorhombic S₈.", "Our list of phases has no other structure of this formula, so none was compared.", "In a crystal of molecules, the gap in r²SCAN+rVV10 was typically 35 to 45% narrower than by G₀W₀ in our tests."], "structure": {"cell": {"a": 7.966, "b": 10.164, "c": 9.803, "beta": 107.33}, "sites": [["C", "2a", 0.0097, 0, 0.2757], ["C", "2a", 0.0478, 0.6996, 0.2537], ["C", "2a", 0.1194, 0.3238, 0.0819], ["C", "2a", 0.1212, 0.6029, 0.7588], ["C", "2a", 0.1212, 0.6999, 0.6576], ["C", "2a", 0.1298, 0.4217, 0.9718], ["C", "2a", 0.1478, 0.4983, 0.3982], ["C", "2a", 0.1836, 0.6077, 0.3237], ["C", "2a", 0.2497, 0.6024, 0.8938], ["C", "2a", 0.2485, 0.7966, 0.6901], ["C", "2a", 0.2819, 0.4154, 0.47], ["C", "2a", 0.2854, 0.8256, 0.1999], ["C", "2a", 0.3335, 0.9494, 0.1396], ["C", "2a", 0.3584, 0.6324, 0.3236], ["C", "2a", 0.3811, 0.6994, 0.9231], ["C", "2a", 0.3789, 0.7956, 0.8227], ["C", "2a", 0.4544, 0.4395, 0.4678], ["C", "2a", 0.4927, 0.5467, 0.3963], ["H", "2a", -0.0032, 0.3351, 0.1096], ["H", "2a", 0.0141, 0.4827, 0.4], ["H", "2a", 0.0197, 0.6975, 0.5554], ["H", "2a", 0.1237, 0.2236, 0.0428], ["H", "2a", 0.2293, 0.3397, 0.1774], ["H", "2a", 0.2555, 0.3324, 0.53], ["H", "2a", 0.2462, 0.873, 0.6129], ["H", "2a", 0.2484, 0.9706, 0.032], ["H", "2a", 0.3267, 0.0327, 0.2085], ["H", "2a", 0.3741, 0.0679, 0.6042], ["H", "2a", 0.4686, 0.9395, 0.1374], ["H", "2a", 0.4409, 0.874, 0.4763], ["H", "2a", 0.4782, 0.8724, 0.8478], ["H", "2a", 0.481, 0.6981, 0.0261], ["O", "2a", 0.1218, 0.9818, 0.3898], ["N", "2a", 0.0005, 0.9159, 0.1589], ["N", "2a", 0.1101, 0.807, 0.1937], ["N", "2a", 0.2503, 0.511, 0.9985], ["N", "2a", 0.4044, 0.7401, 0.2581], ["S", "2a", 0.1638, 0.188, 0.7568]], "relaxed_in": "r²SCAN+rVV10", "before_relaxation": {"source": "a measured one from the Crystallography Open Database", "space_group": "P2_1", "cell": {"a": 8.054, "b": 10.367, "c": 9.995, "beta": 108.17}, "sites": [["C", "2a", 0.0071, 0, 0.2774], ["C", "2a", 0.0473, 0.7035, 0.2591], ["C", "2a", 0.1179, 0.3212, 0.0732], ["C", "2a", 0.1231, 0.6001, 0.761], ["C", "2a", 0.1248, 0.6971, 0.6621], ["C", "2a", 0.1291, 0.4203, 0.9667], ["C", "2a", 0.1446, 0.4998, 0.393], ["C", "2a", 0.1819, 0.61, 0.324], ["C", "2a", 0.2501, 0.5992, 0.8955], ["C", "2a", 0.2521, 0.7923, 0.6987], ["C", "2a", 0.2754, 0.4159, 0.4586], ["C", "2a", 0.2848, 0.826, 0.2075], ["C", "2a", 0.3335, 0.9479, 0.1492], ["C", "2a", 0.3544, 0.632, 0.3244], ["C", "2a", 0.3802, 0.6941, 0.929], ["C", "2a", 0.38, 0.79, 0.832], ["C", "2a", 0.4484, 0.4381, 0.459], ["C", "2a", 0.487, 0.5453, 0.3916], ["H", "2a", 0.0087, 0.3304, 0.0921], ["H", "2a", 0.0311, 0.4845, 0.3938], ["H", "2a", 0.0415, 0.6972, 0.5735], ["H", "2a", 0.1252, 0.2364, 0.0369], ["H", "2a", 0.2125, 0.3336, 0.1587], ["H", "2a", 0.2502, 0.3434, 0.5034], ["H", "2a", 0.2529, 0.8576, 0.6352], ["H", "2a", 0.2537, 0.9628, 0.0567], ["H", "2a", 0.3279, 0.0188, 0.2095], ["H", "2a", 0.3992, 0.0596, 0.609], ["H", "2a", 0.4502, 0.9405, 0.144], ["H", "2a", 0.4635, 0.8807, 0.4954], ["H", "2a", 0.4656, 0.8537, 0.8555], ["H", "2a", 0.4666, 0.6929, 0.0162], ["O", "2a", 0.1208, 0.9848, 0.3942], ["N", "2a", 0.0001, 0.9161, 0.1646], ["N", "2a", 0.1102, 0.8085, 0.2015], ["N", "2a", 0.2493, 0.5071, 0.9977], ["N", "2a", 0.4033, 0.7409, 0.2633], ["S", "2a", 0.1606, 0.1948, 0.7496]]}}, "values": {"formation_energy_eV_per_atom": -0.03, "energy_above_hull_meV_per_atom": 223, "cohesive_energy_eV_per_atom": 5.2, "band_gap_eV": 2.65, "gap_is_direct": false, "least_direct_gap_eV": 2.68, "density_g_per_cm3": 1.47, "volume_Å3_per_atom": 9.97, "magnetic_order": "none", "covalent_groups_of_non_metals_per_formula_unit": {"C18H14N4OS": 1}, "dimensions_of_bonding": 0, "is_polar": true, "nearest_neighbours_Å": {"C–H": 1.08, "C–O": 1.22, "C–N": 1.29, "C–C": 1.38, "N–N": 1.39, "C–S": 1.66}, "neighbours": {"C1": "1 O at 1.22 Å, 1 N at 1.41 Å and 1 C at 1.44 Å", "C2": "1 N at 1.40 Å, 1 C at 1.44 Å (N–C–C 113°) and 1 S at 1.66 Å", "C3 and C13": "3 H at 1.09 Å and 1 C at 1.49 Å", "C4 and C8": "3 C at 1.40 to 1.44 Å", "C5, C7, C10, C11, C15, C16, C17 and C18": "1 H at 1.08 to 1.09 Å and 2 C at 1.38 to 1.41 Å (C–C–C 120 to 121°)", "C6 and C12": "2 N at 1.29 to 1.39 Å and 1 C at 1.49 Å", "C9 and C14": "1 N at 1.37 to 1.38 Å and 2 C at 1.40 to 1.42 Å", "H1, H2, H3, H4, H5, H6, H7, H8, H9, H10, H11, H12, H13 and H14": "1 C at 1.08 to 1.09 Å", "O": "1 C at 1.22 Å", "N1 and N2": "1 N at 1.39 Å and 2 C at 1.39 to 1.41 Å", "N3 and N4": "2 C at 1.29 to 1.38 Å (119° apart)", "S": "1 C at 1.66 Å"}, "lowest_mixture_of_other_formulas": [{"formula": "C", "share_of_atoms": 0.461}, {"formula": "(NH4)2S", "space_group": "Fm-3m", "share_of_atoms": 0.289, "formation_energy_eV_per_atom": -0.377, "structure_is_from": "OQMD"}, {"formula": "NH4CH2O2N", "space_group": "Ibam", "share_of_atoms": 0.145, "formation_energy_eV_per_atom": -0.731, "structure_is_from": "the Materials Project"}, {"formula": "NH3", "space_group": "P2_13", "share_of_atoms": 0.105, "formation_energy_eV_per_atom": -0.365, "structure_is_from": "the Materials Project"}], "energy_above_that_mixture_meV_per_atom": 223}, "measured": ["Measured at 150 K: a = 8.054 Å, b = 10.367 Å, c = 9.995 Å and β = 108.17° (Arthur et al., CrystEngComm, 2009; COD 7200392). The relaxed volume is 4.4% smaller. In the measured cell, the relaxed fractional coordinates put every atom but H within 0.11 Å of its measured place, and every H within 0.29 Å. A measured place of H is often rough, above all where it was found with X-rays, which hardly see H and put it too near the atom that it is bonded to."], "notes_on_the_results": {"notes": ["DFT reaches this structure both by itself and after a learned potential has taken the relaxation's first steps. No distortion of lower symmetry was looked for, except any that an order of spins or orbitals brings, so the crystal may be unstable against one.", "The strongest bonds, judged by their lengths, form separate C₁₈H₁₄ON₄S groups, and the shortest contact between those is H–H at 2.24 Å. Between atoms other than H it is C–O at 3.23 Å.", "No moments survive from a start with parallel spins.", "The band gap is indirect, from the zone-boundary point k = (0.5, 0, 0) to Γ. The least direct gap lies at the zone-boundary point k = (0.5, 0, −0.5). Here k is in the reciprocal axes of the conventional cell."]}, "run_times": {"relaxation_and_ground_state": ["The learned potential PET-MAD, first guess at the structure, which DFT may not use (76 atoms): 1.8 min on 4 vCPUs (AMD EPYC).", "r²SCAN+rVV10 single point, 2 runs (76 atoms, 16 k-points, spin-polarised): 42 to 62 s each on 16 vCPUs (Intel Xeon).", "r²SCAN+rVV10 relaxation, 4 runs (76 atoms): from 26 s (12 k-points, 8 steps) to 97 s (16 k-points, 13 steps) on 16 vCPUs, summing to 3.4 min.", "r²SCAN+rVV10 single point with band energies, 2 runs (76 atoms, 16 k-points): 51 s (bands at 25 k-points) and 91 s (bands at 63 k-points) on 16 vCPUs (Intel Xeon).", "Together these used 2.1 vCPU-hours."]}}